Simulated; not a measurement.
{"series": "A film of a tetragonal (P4mm) perovskite-type crystal (001), 17 cation planes thick, ending in AO, at the polar bulk's lattice, between Rh-ended RhAl(001) electrodes", "what_changes": "the film", "about": "These values are gathered from the members' own records, and the series may have further members that aren't given here. A pair of members is compared in the methods that have both. The methods disagree on it if two put it in opposite orders, each by more than any stated margin, and it's otherwise too close to tell if one is within that margin. Signs are counted likewise. A percentage is null where the mean size is within the margin. Agreement between methods doesn't show that they're right.", "quantities": [{"quantity": "the electron barrier at the top electrode, with the polarisation pointing towards it, with HSE06's band edges, in eV", "methods_and_checks": ["Each is a shorted, periodic stack at 0 K, relaxed in r²SCAN+rVV10 in VASP from one domain, with interfaces that the learned potential PET-MAD proposed. The other methods are single points on that structure. The electrodes are strained onto the film, by amounts and in cells that can differ between members. An alloy is one ordered arrangement. A stack with an electrode of pure Fe, Co or Ni has collinear spin, and any other has no spin, even if it's magnetic. A barrier is the distance from the Fermi level to the film's band edge, extrapolated to its outermost cations along the straight line of the electrostatic potential at its middle's atoms, whose slope is the field. In a polar (001) fluorite that line is fitted with a tail from each face, which falls to 31% a plane, so its field is the one that the middle would have without the faces' distortions. The values with HSE06's edges are r²SCAN+rVV10's, moved by HSE06's shift of the edge in the film's bulk, so for one bulk their changes are r²SCAN+rVV10's own. These ideal interfaces miss our marks against measured ones, which are rough, oxidised and full of defects. Our 52 barriers with HSE06's edges are a mean of 0.6 eV (28%) off, counting three that we couldn't calculate as wholly wrong, and their changes between electrodes 0.47 eV (94%), with 71% of signs right. In GaN the Fermi level always came out too near the valence band, by up to 1.2 eV. In our own tests, HSE06 in the whole stack differed from its edges alone by a mean of 0.15 eV, and by up to 0.7 (25%). An electrode twice as thick moved two stacks' barriers by up to 0.07 eV (3%), and Quantum ESPRESSO matched VASP's PBEsol barriers to a mean of 0.01 eV (under 1%). Faces of nearly the same energy can have very different barriers, and the search can miss a lower one. Between HfO₂, Hf₀.₅Zr₀.₅O₂ and ZrO₂ on one electrode, beyond the usual shift between those films, 30% of the barriers differed by over 0.25 eV (14% of their mean), and the worst by 2.5 eV, which can reverse the change on switching. So such a difference may come from the face that was found, and not from the film or electrode."], "members": [{"member": "BaTiO₃", "note": "Its cell has 16 Å², with an electrode strained by up to 6%. It has doubts on a band edge that may pin a lower method.", "HSE06's edges on r²SCAN+rVV10's line-up": 0.86}, {"member": "KNbO₃", "note": "Its cell has 16 Å², with an electrode strained by up to 6%. It has doubts on the k-mesh. ", "HSE06's edges on r²SCAN+rVV10's line-up": 0.21}, {"member": "PbTiO₃", "note": "Its cell has 15 Å², with an electrode strained by up to 8%.", "HSE06's edges on r²SCAN+rVV10's line-up": 1.15}, {"member": "PbZr₀.₅Ti₀.₅O₃", "note": "Its cell has 32 Å², with an electrode strained by up to 5%. Symmetry holds its faces, which may be at a saddle point.", "HSE06's edges on r²SCAN+rVV10's line-up": 1.32}]}, {"quantity": "the electron barrier at the top electrode, with the polarisation pointing towards it, in eV", "methods_and_checks": ["Each is a shorted, periodic stack at 0 K, relaxed in r²SCAN+rVV10 in VASP from one domain, with interfaces that the learned potential PET-MAD proposed. The other methods are single points on that structure. The electrodes are strained onto the film, by amounts and in cells that can differ between members. An alloy is one ordered arrangement. A stack with an electrode of pure Fe, Co or Ni has collinear spin, and any other has no spin, even if it's magnetic. A barrier is the distance from the Fermi level to the film's band edge, extrapolated to its outermost cations along the straight line of the electrostatic potential at its middle's atoms, whose slope is the field. In a polar (001) fluorite that line is fitted with a tail from each face, which falls to 31% a plane, so its field is the one that the middle would have without the faces' distortions. These ideal interfaces miss our marks against measured ones, which are rough, oxidised and full of defects. Our 52 barriers with HSE06's edges are a mean of 0.6 eV (28%) off, counting three that we couldn't calculate as wholly wrong, and their changes between electrodes 0.47 eV (94%), with 71% of signs right. In GaN the Fermi level always came out too near the valence band, by up to 1.2 eV. In our own tests, HSE06 in the whole stack differed from its edges alone by a mean of 0.15 eV, and by up to 0.7 (25%). An electrode twice as thick moved two stacks' barriers by up to 0.07 eV (3%), and Quantum ESPRESSO matched VASP's PBEsol barriers to a mean of 0.01 eV (under 1%). Faces of nearly the same energy can have very different barriers, and the search can miss a lower one. Between HfO₂, Hf₀.₅Zr₀.₅O₂ and ZrO₂ on one electrode, beyond the usual shift between those films, 30% of the barriers differed by over 0.25 eV (14% of their mean), and the worst by 2.5 eV, which can reverse the change on switching. So such a difference may come from the face that was found, and not from the film or electrode."], "members": [{"member": "BaTiO₃", "note": "Its cell has 16 Å², with an electrode strained by up to 6%. It has doubts on a band edge that may pin a lower method.", "r²SCAN+rVV10": 0.47, "PBEsol": 0.41, "LDA": 0.33, "RPBE": 0.43, "TASK": 0.5}, {"member": "KNbO₃", "note": "Its cell has 16 Å², with an electrode strained by up to 6%. It has doubts on the k-mesh. ", "r²SCAN+rVV10": -0.02, "PBEsol": -0.09, "LDA": -0.12, "RPBE": -0.07, "TASK": 0.1}, {"member": "PbTiO₃", "note": "Its cell has 15 Å², with an electrode strained by up to 8%.", "r²SCAN+rVV10": 0.63, "RPBE": 0.49, "TASK": 0.72}, {"member": "PbZr₀.₅Ti₀.₅O₃", "note": "Its cell has 32 Å², with an electrode strained by up to 5%. Symmetry holds its faces, which may be at a saddle point.", "PBEsol": 0.79, "LDA": 0.73, "TASK": 1.23}]}, {"quantity": "the electron barrier at the top electrode, with the polarisation pointing away from it, with HSE06's band edges, in eV", "methods_and_checks": ["Each is a shorted, periodic stack at 0 K, relaxed in r²SCAN+rVV10 in VASP from one domain, with interfaces that the learned potential PET-MAD proposed. The other methods are single points on that structure. The electrodes are strained onto the film, by amounts and in cells that can differ between members. An alloy is one ordered arrangement. A stack with an electrode of pure Fe, Co or Ni has collinear spin, and any other has no spin, even if it's magnetic. A barrier is the distance from the Fermi level to the film's band edge, extrapolated to its outermost cations along the straight line of the electrostatic potential at its middle's atoms, whose slope is the field. In a polar (001) fluorite that line is fitted with a tail from each face, which falls to 31% a plane, so its field is the one that the middle would have without the faces' distortions. The values with HSE06's edges are r²SCAN+rVV10's, moved by HSE06's shift of the edge in the film's bulk, so for one bulk their changes are r²SCAN+rVV10's own. These ideal interfaces miss our marks against measured ones, which are rough, oxidised and full of defects. Our 52 barriers with HSE06's edges are a mean of 0.6 eV (28%) off, counting three that we couldn't calculate as wholly wrong, and their changes between electrodes 0.47 eV (94%), with 71% of signs right. In GaN the Fermi level always came out too near the valence band, by up to 1.2 eV. In our own tests, HSE06 in the whole stack differed from its edges alone by a mean of 0.15 eV, and by up to 0.7 (25%). An electrode twice as thick moved two stacks' barriers by up to 0.07 eV (3%), and Quantum ESPRESSO matched VASP's PBEsol barriers to a mean of 0.01 eV (under 1%). Faces of nearly the same energy can have very different barriers, and the search can miss a lower one. Between HfO₂, Hf₀.₅Zr₀.₅O₂ and ZrO₂ on one electrode, beyond the usual shift between those films, 30% of the barriers differed by over 0.25 eV (14% of their mean), and the worst by 2.5 eV, which can reverse the change on switching. So such a difference may come from the face that was found, and not from the film or electrode."], "members": [{"member": "BaTiO₃", "note": "Its cell has 16 Å², with an electrode strained by up to 6%. It has doubts on a band edge that may pin a lower method."}, {"member": "KNbO₃", "note": "Its cell has 16 Å², with an electrode strained by up to 6%. It has doubts on the k-mesh. ", "HSE06's edges on r²SCAN+rVV10's line-up": 1.11}, {"member": "PbTiO₃", "note": "Its cell has 15 Å², with an electrode strained by up to 8%."}, {"member": "PbZr₀.₅Ti₀.₅O₃", "note": "Its cell has 32 Å², with an electrode strained by up to 5%. Symmetry holds its faces, which may be at a saddle point.", "HSE06's edges on r²SCAN+rVV10's line-up": 1.73}]}, {"quantity": "the electron barrier at the top electrode, with the polarisation pointing away from it, in eV", "methods_and_checks": ["Each is a shorted, periodic stack at 0 K, relaxed in r²SCAN+rVV10 in VASP from one domain, with interfaces that the learned potential PET-MAD proposed. The other methods are single points on that structure. The electrodes are strained onto the film, by amounts and in cells that can differ between members. An alloy is one ordered arrangement. A stack with an electrode of pure Fe, Co or Ni has collinear spin, and any other has no spin, even if it's magnetic. A barrier is the distance from the Fermi level to the film's band edge, extrapolated to its outermost cations along the straight line of the electrostatic potential at its middle's atoms, whose slope is the field. In a polar (001) fluorite that line is fitted with a tail from each face, which falls to 31% a plane, so its field is the one that the middle would have without the faces' distortions. These ideal interfaces miss our marks against measured ones, which are rough, oxidised and full of defects. Our 52 barriers with HSE06's edges are a mean of 0.6 eV (28%) off, counting three that we couldn't calculate as wholly wrong, and their changes between electrodes 0.47 eV (94%), with 71% of signs right. In GaN the Fermi level always came out too near the valence band, by up to 1.2 eV. In our own tests, HSE06 in the whole stack differed from its edges alone by a mean of 0.15 eV, and by up to 0.7 (25%). An electrode twice as thick moved two stacks' barriers by up to 0.07 eV (3%), and Quantum ESPRESSO matched VASP's PBEsol barriers to a mean of 0.01 eV (under 1%). Faces of nearly the same energy can have very different barriers, and the search can miss a lower one. Between HfO₂, Hf₀.₅Zr₀.₅O₂ and ZrO₂ on one electrode, beyond the usual shift between those films, 30% of the barriers differed by over 0.25 eV (14% of their mean), and the worst by 2.5 eV, which can reverse the change on switching. So such a difference may come from the face that was found, and not from the film or electrode."], "members": [{"member": "BaTiO₃", "note": "Its cell has 16 Å², with an electrode strained by up to 6%. It has doubts on a band edge that may pin a lower method.", "PBEsol": 0.32, "LDA": 0.28, "RPBE": 0.37, "TASK": 0.56}, {"member": "KNbO₃", "note": "Its cell has 16 Å², with an electrode strained by up to 6%. It has doubts on the k-mesh. ", "r²SCAN+rVV10": 0.89, "PBEsol": 0.69, "LDA": 0.66, "RPBE": 0.74, "TASK": 1.11}, {"member": "PbTiO₃", "note": "Its cell has 15 Å², with an electrode strained by up to 8%.", "r²SCAN+rVV10": 0.88, "PBEsol": 0.76, "LDA": 0.72, "RPBE": 0.79, "TASK": 1.08}, {"member": "PbZr₀.₅Ti₀.₅O₃", "note": "Its cell has 32 Å², with an electrode strained by up to 5%. Symmetry holds its faces, which may be at a saddle point.", "r²SCAN+rVV10": 1.43, "PBEsol": 1.25, "LDA": 1.21, "RPBE": 1.29, "TASK": 1.69}]}, {"quantity": "the upward polarisation in the film's middle, as a share of the bulk's at the same strain, after relaxing from the upward state", "methods_and_checks": ["Each is a shorted, periodic stack at 0 K, relaxed in r²SCAN+rVV10 in VASP from one domain, with interfaces that the learned potential PET-MAD proposed. The other methods are single points on that structure. The electrodes are strained onto the film, by amounts and in cells that can differ between members. An alloy is one ordered arrangement. A stack with an electrode of pure Fe, Co or Ni has collinear spin, and any other has no spin, even if it's magnetic. The barriers' changes on switching also miss our mark. Eight are a mean of 0.7 eV (130%) from measured ones, which is worse than guessing no change. SrRuO₃'s screening length on BaTiO₃ is 2.1 and 3.4 times two measured ones. An electrode twice as thick moved two stacks' changes by 0.05 eV (14 and 10%). Faces of nearly the same energy can have very different barriers, and the search can miss a lower one. Between HfO₂, Hf₀.₅Zr₀.₅O₂ and ZrO₂ on one electrode, beyond the usual shift between those films, 30% of the barriers differed by over 0.25 eV (14% of their mean), and the worst by 2.5 eV, which can reverse the change on switching. So such a difference may come from the face that was found, and not from the film or electrode."], "members": [{"member": "BaTiO₃", "note": "Its cell has 16 Å², with an electrode strained by up to 6%. It has doubts on a band edge that may pin a lower method.", "r²SCAN+rVV10": 1.02}, {"member": "KNbO₃", "note": "Its cell has 16 Å², with an electrode strained by up to 6%. It has doubts on the k-mesh. ", "r²SCAN+rVV10": 0.67}, {"member": "PbTiO₃", "note": "Its cell has 15 Å², with an electrode strained by up to 8%.", "r²SCAN+rVV10": 0.97}, {"member": "PbZr₀.₅Ti₀.₅O₃", "note": "Its cell has 32 Å², with an electrode strained by up to 5%. Symmetry holds its faces, which may be at a saddle point.", "r²SCAN+rVV10": 0.98}]}, {"quantity": "the top electrode's electron barrier with the polarisation pointing away from it, less that with it pointing towards it, in eV", "methods_and_checks": ["Each is a shorted, periodic stack at 0 K, relaxed in r²SCAN+rVV10 in VASP from one domain, with interfaces that the learned potential PET-MAD proposed. The other methods are single points on that structure. The electrodes are strained onto the film, by amounts and in cells that can differ between members. An alloy is one ordered arrangement. A stack with an electrode of pure Fe, Co or Ni has collinear spin, and any other has no spin, even if it's magnetic. A barrier is the distance from the Fermi level to the film's band edge, extrapolated to its outermost cations along the straight line of the electrostatic potential at its middle's atoms, whose slope is the field. In a polar (001) fluorite that line is fitted with a tail from each face, which falls to 31% a plane, so its field is the one that the middle would have without the faces' distortions. A cubic electrode on a perovskite starts from one registry in both polarities, and otherwise each polarity has its own lowest interfaces. A change in their bonding can outweigh the imperfect screening, and reverse the sign. The barriers' changes on switching also miss our mark. Eight are a mean of 0.7 eV (130%) from measured ones, which is worse than guessing no change. SrRuO₃'s screening length on BaTiO₃ is 2.1 and 3.4 times two measured ones. An electrode twice as thick moved two stacks' changes by 0.05 eV (14 and 10%). Faces of nearly the same energy can have very different barriers, and the search can miss a lower one. Between HfO₂, Hf₀.₅Zr₀.₅O₂ and ZrO₂ on one electrode, beyond the usual shift between those films, 30% of the barriers differed by over 0.25 eV (14% of their mean), and the worst by 2.5 eV, which can reverse the change on switching. So such a difference may come from the face that was found, and not from the film or electrode."]}, {"quantity": "the top electrode's effective screening length, in Å", "methods_and_checks": ["Each is a shorted, periodic stack at 0 K, relaxed in r²SCAN+rVV10 in VASP from one domain, with interfaces that the learned potential PET-MAD proposed. The other methods are single points on that structure. The electrodes are strained onto the film, by amounts and in cells that can differ between members. An alloy is one ordered arrangement. A stack with an electrode of pure Fe, Co or Ni has collinear spin, and any other has no spin, even if it's magnetic. A barrier is the distance from the Fermi level to the film's band edge, extrapolated to its outermost cations along the straight line of the electrostatic potential at its middle's atoms, whose slope is the field. In a polar (001) fluorite that line is fitted with a tail from each face, which falls to 31% a plane, so its field is the one that the middle would have without the faces' distortions. The effective screening length is ε₀ times the barrier's change on switching, over the displacement field's. A cubic electrode on a perovskite starts from one registry in both polarities, and otherwise each polarity has its own lowest interfaces. A change in their bonding can outweigh the imperfect screening, and reverse the sign. The barriers' changes on switching also miss our mark. Eight are a mean of 0.7 eV (130%) from measured ones, which is worse than guessing no change. SrRuO₃'s screening length on BaTiO₃ is 2.1 and 3.4 times two measured ones. An electrode twice as thick moved two stacks' changes by 0.05 eV (14 and 10%). Faces of nearly the same energy can have very different barriers, and the search can miss a lower one. Between HfO₂, Hf₀.₅Zr₀.₅O₂ and ZrO₂ on one electrode, beyond the usual shift between those films, 30% of the barriers differed by over 0.25 eV (14% of their mean), and the worst by 2.5 eV, which can reverse the change on switching. So such a difference may come from the face that was found, and not from the film or electrode."]}, {"quantity": "the field along the polarisation, in MV/cm", "methods_and_checks": ["Each is a shorted, periodic stack at 0 K, relaxed in r²SCAN+rVV10 in VASP from one domain, with interfaces that the learned potential PET-MAD proposed. The other methods are single points on that structure. The electrodes are strained onto the film, by amounts and in cells that can differ between members. An alloy is one ordered arrangement. A stack with an electrode of pure Fe, Co or Ni has collinear spin, and any other has no spin, even if it's magnetic. A barrier is the distance from the Fermi level to the film's band edge, extrapolated to its outermost cations along the straight line of the electrostatic potential at its middle's atoms, whose slope is the field. In a polar (001) fluorite that line is fitted with a tail from each face, which falls to 31% a plane, so its field is the one that the middle would have without the faces' distortions. A cubic electrode on a perovskite starts from one registry in both polarities, and otherwise each polarity has its own lowest interfaces. A change in their bonding can outweigh the imperfect screening, and reverse the sign. The barriers' changes on switching also miss our mark. Eight are a mean of 0.7 eV (130%) from measured ones, which is worse than guessing no change. SrRuO₃'s screening length on BaTiO₃ is 2.1 and 3.4 times two measured ones. An electrode twice as thick moved two stacks' changes by 0.05 eV (14 and 10%). Faces of nearly the same energy can have very different barriers, and the search can miss a lower one. Between HfO₂, Hf₀.₅Zr₀.₅O₂ and ZrO₂ on one electrode, beyond the usual shift between those films, 30% of the barriers differed by over 0.25 eV (14% of their mean), and the worst by 2.5 eV, which can reverse the change on switching. So such a difference may come from the face that was found, and not from the film or electrode."]}]}